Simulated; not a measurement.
{"formula": "PbCmV2O8", "space_group": "I-4m2", "property": "relaxed structure and formation energy", "method": {"name": "r²SCAN", "program": "dft", "known_error": "On compounds of Pa to Cm in our tests, with or without rVV10, it missed over 50 measured formation enthalpies by 0.07 to 0.08 eV per atom and 147 volumes by 2.2% on average."}, "notes": ["DFT took every step of the relaxation. No distortion of lower symmetry was looked for, except any that an order of spins or orbitals brings, so the crystal may be unstable against one.", "The hull is built from a list of measured and predicted phases of these elements, in the same method. Most of those were relaxed by a learned potential and then loosely by DFT, which in a few left the potential's cell as it was.", "In our tests the cohesive energies of 22 transition metals missed by 0.4 eV per atom on average, and a compound carries its elements' errors in proportion.", "In our tests the cohesive energies of Th to Cm missed by up to 1 eV per atom.", "Without spin–orbit coupling, which lowers free atoms of Tl, Pb, Bi and Po, the cohesive energy is too high.", "The density takes Cm's mass number as 247.", "The states at the Fermi level are averaged over about 0.1 eV.", "A label such as V1 counts that element's sites, in the structure's order.", "Our list of phases has no other structure of this formula, so none was compared.", "Nearly all the compounds of Cm from which the hull is built are copies of like elements' compounds, so a missing competing phase is likelier than usual.", "Curium has no stable isotope, so this crystal is radioactive.", "Without a U, r²SCAN can turn an insulating oxide or halide with moments into a metal.", "r²SCAN can choose the wrong magnetic order in a metal."], "structure": {"cell": {"a": 7.283, "c": 6.436}, "sites": [["Pb", "2a", 0, 0, 0], ["Cm", "2c", 0, 0.5, 0.25], ["V", "2b", 0, 0, 0.5], ["V", "2d", 0, 0.5, 0.75], ["O", "8i", 0.1842, 0, 0.6657], ["O", "8i", 0.3214, 0, 0.0768]], "relaxed_in": "r²SCAN", "before_relaxation": {"source": "a guess, made by putting other elements into another crystal's structure, with its cell estimated from like compounds, by learned potentials and a fit to DFT's volumes", "space_group": "I-4m2", "cell": {"a": 7.348, "c": 6.394}, "sites": [["Pb", "2a", 0, 0, 0], ["Cm", "2c", 0, 0.5, 0.25], ["V", "2b", 0, 0, 0.5], ["V", "2d", 0, 0.5, 0.75], ["O", "8i", 0.1898, 0, 0.6582], ["O", "8i", 0.3279, 0, 0.0687]]}}, "values": {"formation_energy_eV_per_atom": -2.518, "energy_above_hull_meV_per_atom": 75, "cohesive_energy_eV_per_atom": 5.74, "band_gap_eV": 0.0, "states_at_fermi_level_per_eV_per_atom": 0.14, "unenhanced_sommerfeld_coefficient_mJ_per_K2_per_mol_of_atoms": 0.33, "density_g_per_cm3": 6.66, "volume_Å3_per_atom": 14.22, "magnetic_order": "ferromagnetic", "kind_of_order_is_decided_in_this_method": true, "net_moment_μB_per_formula_unit": 6.11, "formation_energy_with_spin_orbit_eV_per_atom": -2.489, "band_gap_with_spin_orbit_eV": 0.0, "states_at_fermi_level_with_spin_orbit_per_eV_per_atom": null, "dimensions_of_bonding": 3, "is_polar": false, "nearest_neighbours_Å": {"V–O": 1.71, "Cm–O": 2.36, "Pb–O": 2.39}, "neighbours": {"Pb": "8 O (4 at 2.39 and 4 at 2.54 Å)", "Cm": "8 O (4 at 2.36 and 4 at 2.47 Å) [distorted CmO₈ triangular dodecahedron]", "V1": "4 O at 1.71 Å [VO₄ tetrahedron, angles 103 to 113°]", "V2": "4 O at 1.71 Å [VO₄ tetrahedron, angles 99 to 115°]", "O1": "1 V at 1.71 Å, 1 Cm at 2.36 Å and 1 Pb at 2.54 Å", "O2": "1 V at 1.71 Å, 1 Pb at 2.39 Å and 1 Cm at 2.47 Å"}, "shortest_distances_of_other_pairs_Å": {"Pb–V": 3.22, "Cm–V": 3.22, "Pb–Cm": 3.98, "V–V": 3.98}, "lowest_mixture_of_other_formulas": [{"formula": "CmVO4", "space_group": "I4_1/amd", "share_of_atoms": 0.5, "formation_energy_eV_per_atom": -3.172, "structure_is_by_analogy": true}, {"formula": "Pb2V2O7", "space_group": "P2_1/c", "share_of_atoms": 0.458, "formation_energy_eV_per_atom": -2.194, "structure_is_from": "the Materials Project"}, {"formula": "O2", "space_group": "C2/m", "share_of_atoms": 0.042, "formation_energy_eV_per_atom": -0.028, "structure_is_from": "the Materials Project"}], "energy_above_that_mixture_meV_per_atom": 75}, "notes_on_the_results": {"notes": ["The values with spin–orbit coupling rest on a further run, with no atom moved and the spins started along c. All the others leave it out. With Pa to Cm we haven't tested the coupling's effect on the formation energy against measurement, and it can differ much between functionals and between programs. The states vary steeply with energy near the Fermi level, so their average can be far from the density at that level itself.", "Through its 8 O, Pb shares edges with 4 Cm and 2 V, and corners with 4 V. Through its 8 O, Cm shares edges with 4 Pb and 2 V, and corners with 4 V. Through its 4 O, V1 shares edges with 2 Pb, and corners with 4 Cm. Through its 4 O, V2 shares edges with 2 Cm, and corners with 4 Pb.", "The formation energy is relative to fcc Pb, antiferromagnetic distorted double hcp Cm, bcc V and O₂ molecules.", "The relaxed crystal is itself among the listed phases, one built by analogy with a form of PbThV₂O₈.", "Its Fermi level lies about 0.5 eV below a gap of about 2.2 eV, with 1 hole between them for every 12 atoms."]}, "run_times": {"relaxation_and_ground_state": ["r²SCAN single point, 7 runs (12 atoms, spin-polarised): from 31 s (45 k-points) to 96 s (256 k-points, light settings) on 4 vCPUs (Intel Xeon), summing to 7.5 min.", "r²SCAN single point, 10 runs (spin-polarised): from 47 s (24 atoms, 96 k-points, light settings) to 4.2 min (24 atoms, 256 k-points) on 16 vCPUs (Intel Xeon), summing to 17 min.", "r²SCAN relaxation, 3 runs (spin-polarised): from 2.0 min (12 atoms, 6×6×6 k-mesh, 7 steps) to 11 min (48 atoms, 128 k-points, 5 steps) on 16 vCPUs (Intel Xeon), summing to 23 min.", "r²SCAN single point with band energies, 3 runs (12 atoms, 8×8×8 k-mesh, spin-polarised): from 39 s (bands at 17 k-points) to 71 s (bands at 146 k-points) on 16 vCPUs (Intel Xeon), summing to 2.7 min.", "r²SCAN single point with density of states (12 atoms, 5×5×5 k-mesh, 10×10×10 k-mesh for the density of states, spin-polarised): 36 s on 16 vCPUs (Intel Xeon).", "r²SCAN+SOC single point with density of states (12 atoms, 5×5×5 k-mesh, 10×10×10 k-mesh for the density of states): 2.5 min on 16 vCPUs (Intel Xeon).", "Together these used 13 vCPU-hours."]}}